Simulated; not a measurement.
{"formula": "Sr4Ti5Si4O22", "space_group": "C2/m", "property": "phonon spectrum", "method": {"name": "harmonic phonons by finite displacements in r²SCAN", "program": "The DFT code for the forces and phonopy 4.13 for the interpolation, with our own scripts for the force constants and sums", "known_error": "In our tests of r²SCAN on insulators without moments, the highest optical frequency at Γ, without any longitudinal shift, was typically 1.3% from the measured one (91 crystals) and the entropy at 298 K 1.2% (62), with nine in ten within about 6 and 4%, but one soft polar mode was 30% too low."}, "notes": ["The force constants are from frozen waves at 6 distinct wavevectors, on a superlattice that is at least 11 Å across.", "The LO–TO splitting is from Born charges and ε∞ found by perturbation theory with r²SCAN.", "The optical frequencies at Γ are without the shift of the longitudinal modes.", "The sums over the modes are given whether or not the crystal survives to each temperature, and leave out anharmonicity and thermal expansion.", "An instability between the calculated wavevectors could be missed, as could a weak one to a uniform strain.", "The Debye temperature is that of a Debye spectrum with the same mean frequency, and can lie far from the usual one, which rests on the sound waves.", "The dispersion's lines are in the reciprocal axes of the conventional cell, and run from Γ up to the wave that doubles the primitive cell. A point with * is interpolated, which is least sure for the lowest branches, and can make a real mode imaginary. At ζ = 0 the longitudinal modes have their shift for that direction. Only the lowest and the highest modes are listed, and … stands for the rest.", "Wavevectors q are in the reciprocal axes of the conventional cell.", "The remaining notes are on the crystal's structure and ground state.", "The gap in r²SCAN is typically 20 to 30% too narrow, by our tests."], "values": {"has_imaginary_modes": false, "highest_frequency_cm-1": 1147, "optical_frequencies_at_gamma_cm-1": [77, 89, 96, 97, 105, 108, 110, 114, 129, 136, 138, 138, 142, 146, 146, 146, 147, 153, 160, 168, 182, 185, 189, 191, 195, 215, 221, 224, 226, 228, 237, 244, 245, 260, 262, 268, 272, 272, 284, 292, 294, 306, 308, 308, 319, 321, 336, 344, 347, 352, 357, 367, 373, 377, 394, 398, 406, 411, 438, 439, 447, 459, 468, 470, 476, 486, 496, 499, 502, 504, 505, 510, 531, 545, 548, 553, 556, 570, 604, 620, 637, 645, 651, 659, 664, 667, 718, 775, 784, 792, 809, 824, 874, 888, 917, 934, 950, 1017, 1061, 1068, 1087, 1107], "highest_longitudinal_frequency_at_gamma_cm-1": 1146, "frequencies_at_zone_boundary_cm-1": {"q = (0, 0, 1/2)": [44, 48, 66, 72, 90, 99, 103, 104, 105, 109, 113, 114, 129, 136, 137, 137, 139, 145, 153, 156, 159, 165, 173, 175, 187, 189, 195, 206, 211, 217, 222, 226, 232, 240, 240, 246, 261, 262, 267, 271, 278, 284, 290, 294, 306, 309, 318, 327, 334, 343, 345, 350, 351, 359, 360, 375, 380, 397, 404, 412, 415, 431, 439, 447, 468, 470, 476, 480, 486, 490, 498, 500, 509, 516, 524, 548, 548, 549, 554, 567, 578, 604, 620, 641, 651, 652, 662, 670, 682, 718, 775, 784, 792, 809, 824, 874, 917, 930, 940, 971, 1016, 1062, 1067, 1086, 1147], "q = (1, 0, 0)": [60, 61, 83, 84, 90, 93, 101, 104, 106, 109, 112, 122, 133, 135, 142, 144, 146, 150, 158, 161, 164, 170, 177, 177, 185, 188, 191, 206, 207, 210, 216, 222, 233, 235, 236, 240, 244, 247, 250, 251, 261, 271, 292, 297, 302, 306, 310, 318, 347, 348, 351, 359, 364, 370, 372, 387, 400, 400, 401, 416, 430, 440, 452, 460, 466, 467, 471, 477, 477, 483, 487, 493, 503, 504, 524, 529, 542, 550, 553, 567, 602, 608, 620, 622, 628, 652, 665, 674, 709, 776, 783, 786, 786, 811, 863, 874, 901, 917, 939, 956, 1007, 1057, 1084, 1100, 1120], "q = (1, 0, 1/2)": [72, 75, 78, 85, 90, 93, 96, 103, 103, 113, 116, 119, 132, 134, 140, 148, 149, 150, 159, 160, 160, 168, 168, 180, 183, 186, 190, 199, 203, 212, 215, 223, 234, 240, 242, 244, 246, 249, 255, 265, 269, 273, 280, 282, 294, 305, 312, 313, 344, 344, 360, 367, 370, 374, 377, 388, 395, 401, 402, 415, 419, 431, 440, 460, 467, 469, 477, 477, 480, 487, 492, 496, 508, 510, 517, 522, 544, 548, 558, 571, 602, 610, 611, 621, 628, 652, 661, 680, 709, 776, 782, 783, 785, 835, 835, 874, 906, 917, 952, 959, 997, 1059, 1086, 1098, 1120], "q = (1/2, 1/2, 0)": [81, 93, 96, 98, 100, 106, 110, 114, 114, 120, 127, 129, 133, 144, 147, 152, 153, 160, 168, 174, 174, 187, 195, 198, 206, 209, 214, 215, 221, 229, 234, 236, 242, 253, 266, 272, 273, 281, 286, 291, 299, 311, 314, 317, 320, 326, 327, 332, 338, 346, 357, 358, 368, 376, 377, 380, 384, 389, 405, 407, 422, 424, 425, 439, 460, 464, 465, 472, 490, 498, 500, 504, 506, 511, 516, 538, 546, 550, 557, 571, 584, 593, 607, 617, 618, 642, 649, 667, 716, 753, 792, 792, 793, 808, 862, 888, 890, 926, 936, 965, 1030, 1055, 1061, 1089, 1092], "q = (1/2, 1/2, 1/2)": [87, 92, 93, 96, 101, 103, 104, 107, 112, 117, 120, 130, 134, 149, 155, 156, 161, 163, 174, 181, 183, 188, 190, 194, 199, 202, 209, 221, 224, 226, 231, 236, 245, 255, 259, 263, 276, 282, 289, 299, 299, 303, 316, 319, 320, 326, 330, 331, 337, 346, 353, 357, 360, 362, 374, 383, 388, 399, 402, 406, 423, 424, 441, 447, 447, 459, 472, 480, 482, 494, 498, 504, 507, 511, 521, 542, 544, 557, 559, 560, 585, 602, 602, 617, 618, 642, 651, 663, 716, 753, 789, 793, 803, 803, 843, 890, 911, 921, 936, 962, 1028, 1055, 1064, 1089, 1091]}, "dispersion_cm-1": {"(ζ, 0, 0)": {"ζ = 0": [0, 0, 0, 77, 89, 96, 97, 106, 108, 110, 114, 130, 136, 138, 140, 146, 146, "…", 1017, 1068, 1076, 1087, 1130], "ζ = 1/2*": [38, 53, 74, 83, 90, 92, 95, 100, 108, 112, 117, 123, 126, 131, 143, "…", 1013, 1058, 1084, 1093, 1124], "ζ = 1": [60, 61, 83, 84, 90, 93, 101, 104, 106, 109, 112, 122, 133, 135, 141, "…", 1007, 1057, 1084, 1100, 1120]}, "(0, ζ, 0)": {"ζ = 0": [0, 0, 0, 77, 89, 97, 100, 105, 108, 111, 114, 129, 136, 138, 138, 142, 146, 146, "…", 1017, 1061, 1068, 1087, 1107], "ζ = 1/2*": [78, 86, 89, 96, 99, 103, 110, 114, 115, 120, 125, 133, 137, 138, 147, "…", 1031, 1053, 1062, 1088, 1094], "ζ = 1": [60, 61, 83, 84, 90, 93, 101, 104, 106, 109, 112, 122, 133, 135, 141, "…", 1007, 1057, 1084, 1100, 1120]}, "(0, 0, ζ)": {"ζ = 0": [0, 0, 0, 77, 89, 96, 97, 105, 108, 110, 114, 131, 136, 138, 139, 145, 146, "…", 1017, 1061, 1068, 1087, 1146], "ζ = 1/4*": [27, 29, 59, 74, 88, 90, 95, 101, 109, 110, 114, 128, 134, 136, 139, "…", 1016, 1061, 1068, 1086, 1147], "ζ = 1/2": [44, 48, 66, 72, 90, 99, 103, 104, 105, 109, 113, 114, 129, 136, 137, "…", 1016, 1062, 1067, 1086, 1147]}}, "density_of_states": {"bin_width_cm-1": 100, "percent_of_modes": [5, 20, 16, 14, 13, 9, 7, 4, 4, 3, 4, 1]}, "mean_frequency_cm-1": 421, "mean_frequency_by_element_cm-1": {"Sr": 130, "Ti": 318, "Si": 584, "O": 467}, "debye_temperature_of_the_mean_frequency_K": 807, "widest_gap_cm-1": 21, "branch_groups": [{"branches": 95, "range_cm-1": [0, 863], "kinetic_energy_percent": {"O": 62, "Ti": 16, "Sr": 13}}, {"branches": 5, "range_cm-1": [874, 976], "kinetic_energy_percent": {"O": 69, "Si": 30}}, {"branches": 1, "range_cm-1": [997, 1036], "kinetic_energy_percent": {"O": 73, "Si": 26}}, {"branches": 4, "range_cm-1": [1053, 1147], "kinetic_energy_percent": {"O": 72, "Si": 28}}], "zero_point_energy_meV_per_atom": 78.3, "vibrational_free_energy_meV_per_atom": {"50 K": 78, "100 K": 77, "200 K": 69, "298 K": 54, "600 K": -24, "1000 K": -182}, "vibrational_entropy_J_per_K_mol_atoms": {"50 K": 1.0, "100 K": 4.0, "200 K": 11.1, "298 K": 17.4, "600 K": 31.6, "1000 K": 43.5}, "isochoric_heat_capacity_J_per_K_mol_atoms": {"50 K": 2.4, "100 K": 6.9, "200 K": 13.7, "298 K": 17.7, "600 K": 22.4, "1000 K": 23.9}, "isochoric_specific_heat_at_298_K_J_per_g_K": 0.587, "mean_on_site_force_constant_N_per_m": {"Sr": 107, "Ti": 376, "Si": 711, "O": 268}, "rms_displacement_along_one_axis_at_298_K_Å": {"Sr": 0.085, "Ti": 0.07, "Si": 0.062, "O": 0.084}, "rms_displacement_along_one_axis_at_0_K_Å": {"Sr": 0.041, "Ti": 0.04, "Si": 0.04, "O": 0.056}, "rms_displacement_by_axis_at_298_K_Å": {"Sr": {"a": 0.077, "b": 0.094, "c": 0.082}, "Ti": {"a": 0.08, "b": 0.058, "c": 0.072}, "Si": {"a": 0.063, "b": 0.064, "c": 0.061}, "O": {"a": 0.088, "b": 0.083, "c": 0.083}}}, "structure": {"cell": {"a": 13.962, "b": 5.631, "c": 11.887, "beta": 114.35}, "sites": [["Sr", "4i", 0.265, 0, 0.233], ["Sr", "4i", 0.4538, 0, 0.7604], ["Ti", "2a", 0, 0, 0], ["Ti", "4h", 0, 0.2574, 0.5], ["Ti", "4i", 0.2265, 0, 0.4995], ["Si", "4i", 0.0943, 0, 0.7701], ["Si", "4i", 0.3427, 0, 0.9534], ["O", "4i", 0.0302, 0, 0.8563], ["O", "4i", 0.0951, 0, 0.5004], ["O", "4i", 0.2215, 0, 0.8449], ["O", "4i", 0.3534, 0, 0.0905], ["O", "4i", 0.4075, 0, 0.5006], ["O", "8j", 0.0635, 0.2348, 0.6819], ["O", "8j", 0.1055, 0.2604, 0.0814], ["O", "8j", 0.2083, 0.2499, 0.3819]], "relaxed_in": "r²SCAN", "starting_structure": "a measured one from the Crystallography Open Database"}, "ground_state": {"method": "r²SCAN", "program": "dft", "energy_above_hull_meV_per_atom": 0, "magnetic_order": "none"}, "notes_on_the_results": {"notes": ["The zone's boundary is listed only where a wave doubles the cell. The softest mode there has 48% of its kinetic energy on Sr, 25% on Ti and 23% on O, and moves the atoms mostly along b."]}, "run_times": {"this_property": ["r²SCAN single point, 273 runs: from 30 s (35 atoms, 120 k-points) to 4.0 min (70 atoms, 60 k-points) on 16 vCPUs, summing to 7.6 h.", "r²SCAN DFPT permittivity and Born charges with their ground state (35 atoms, 50 k-points, further k-points of its own for the field's response): 53 s on 16 vCPUs (AMD EPYC).", "phonopy, phonon spectrum and thermal properties from given force constants (35 atoms): 60 s on 4 vCPUs (Intel Xeon).", "phonopy, phonon density of states from given force constants (35 atoms): 19 s on 4 vCPUs (Intel Xeon).", "phonopy, phonon dispersion from given force constants (35 atoms): 2 s on 4 vCPUs (Intel Xeon).", "Together these used 122 vCPU-hours."]}}